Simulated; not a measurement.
{"formula": "Ge2TeSe", "space_group": "Pm", "property": "optical response and colour of a metal", "method": {"name": "r²SCAN+rVV10", "program": "dft", "known_error": "In our tests on 21 metals, its reflectance near 633 nm missed the measured one by 4 percentage points in the median, but by 19 to 28 in copper, TiN and AuAl₂, and in an earlier test by 38 in VN."}, "notes": ["The spectrum is that of independent particles, without local fields or spin–orbit coupling. The free electrons' damping isn't calculated, but taken as 0.1 eV. The transitions between bands are smeared by 0.1 eV, and their lifetimes, which would smooth peaks and dips, are left out.", "A reflectance is a flat surface's at normal incidence, and the colour is that of its mirror reflection in daylight. They and ε are means over polarisations. The film is free-standing and has that mean ε, and the sunlight is AM1.5G. The sphere is far smaller than the wavelength, and a value for a range is a mean over photon energy."], "caution": "Some of these results are doubtful; see the notes after them.", "structure": {"cell": {"a": 4.276, "b": 4.045, "c": 5.91, "beta": 94.32}, "sites": [["Ge", "1a", 0, 0, 0], ["Ge", "1b", 0.4645, 0.5, 0.4688], ["Te", "1a", 0.9223, 0, 0.5162], ["Se", "1b", 0.3965, 0.5, 0.03]], "relaxed_in": "r²SCAN+rVV10", "starting_structure": "an ordered model of a disordered alloy, made by putting other elements into a structure from the Materials Project or the Crystallography Open Database and relaxing it with the learned potential PET-OMat"}, "values": {"unscreened_plasma_energy_of_free_electrons_eV": null, "polarisation_of_plasmon_and_onset": "none, as they are those of the mean ε", "lowest_plasmon_eV": null, "interband_onset_eV": null, "reflectance_percent": {"450 nm": 61, "550 nm": 64, "633 nm": 63, "650 nm": 63}, "permittivity_at_633_nm": {"ε1": 5.4, "ε2": 41}, "interband_ε2": {"0.5 eV": 4.0, "0.75 eV": 6.7, "1 eV": 16, "1.25 eV": 32, "1.5 eV": 41, "2 eV": 40, "3 eV": 16, "5 eV": 6.3}, "colour_CIELAB": {"L*": 84, "a*": -2, "b*": 2, "C*": 3}, "sunlight_absorbed_by_an_opaque_piece_percent": 40, "daylight_through_a_10_nm_film_percent": 11, "width_of_hyperbolic_range_eV": 0.0, "absorption_of_a_small_sphere_in_water_um2_per_um3": {"400 to 700 nm": 10, "700 to 1350 nm": 1.7}, "mean_interband_ε2_from_800_to_2500_nm": 20}, "ground_state": {"method": "r²SCAN+rVV10", "program": "dft", "energy_above_hull_meV_per_atom": 58, "magnetic_order": "none"}, "notes_on_the_results": {"notes": ["In this method it is a semimetal, whose few free carriers depend on how the Fermi level is smeared. Their plasma energy comes out under 0.1 eV, which is too rough to count as a value, and the plasmon gets none either.", "Up to 8 eV, the mean ε₂ of the transitions between bands has a local peak of 49 at 1.7 eV. It is already over 1 at 0.3 eV, the lowest energy that is looked at, so no onset is given.", "At 633 nm, by axis, ε is −4.8 + 43i at 18° from c, 9.0 + 42i along b and 12 + 40i at 14° from a. Depending on the polarisation, the reflectance runs from 61 to 67%, a contrast of 6 points.", "The absorption of a small sphere of it in water has no strong, clear peak between 0.5 and 5 eV, but rises to 84 μm² per μm³ by 5 eV. The sphere's plasmon needs ε₁ near −3.5 and a small ε₂.", "From 1.83 eV to 2.28 eV, ε₁ is negative for one polarisation and positive for another, and that is the widest of several such stretches. But to count as hyperbolic it has to be larger in size than ε₂ in both, and no such range is 0.05 eV wide. Within that stretch it comes nearest at 2.12 eV, where ε is −6.6 + 35i at 25° from c and 7.2 + 38i at 20° from a.", "The remaining notes are on the crystal's structure and ground state.", "The ground state's bands, in r²SCAN+rVV10, touch or overlap only slightly, and that functional can close a real gap."]}, "run_times": {"this_property": ["r²SCAN+rVV10 single point with independent-particle optics (4 atoms, 320 k-points, 29 empty bands): 17 min on 4 vCPUs (AMD EPYC)."]}}